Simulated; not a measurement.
{"formula": "TlGaPaCl6", "space_group": "P-31c", "property": "refractive index and optical absorption", "method": {"name": "r²SCAN+rVV10 by independent particles, moved to HSE06's gap, without excitons, local fields, phonons or spin–orbit coupling", "program": "dft", "known_error": "We have no test on magnets, and in our tests on 54 other crystals with direct gaps over 1.2 eV, it missed the refractive index measured below the gap by 3% on average."}, "notes": ["Spin–orbit coupling, which is left out, splits a partly filled f shell, and may change the gap and this spectrum markedly.", "The onsets share the error of HSE06's gap. We have no test on such magnets, and in our tests on four magnetic dioxides of actinides HSE06 missed the measured gap by 0.3 eV on average.", "The remaining notes are on the crystal's structure and ground state.", "Few compounds of Pa have been made, so a missing competing phase is likelier than usual.", "A partly filled 5f shell has several states in r²SCAN, and a calculation can end in one that is up to 0.1 eV per atom above the lowest, with another gap and another ranking of the magnetic orders.", "r²SCAN puts the filled 5f levels of protactinium too high and the empty ones too low, so the real gap may be much wider than r²SCAN's, as it was by 1.5 to 2 eV in our tests of three dioxides.", "With spin–orbit coupling a gap in r²SCAN+rVV10 is usually too narrow, so it needn't be nearer the real one than the gap without.", "r²SCAN+rVV10 can choose the wrong magnetic order, or give one to a crystal that really has none."], "caution": "Some of these results are doubtful; see the notes after them.", "structure": {"cell": {"a": 7.475, "c": 12.251}, "sites": [["Tl", "2b", 0, 0, 0], ["Ga", "2c", "1/3", "2/3", 0.25], ["Pa", "2d", "2/3", "1/3", 0.25], ["Cl", "12i", 0.0317, 0.3815, 0.6285]], "relaxed_in": "r²SCAN+rVV10", "starting_structure": "a calculated one from the Alexandria database"}, "values": {"refractive_index_at_long_wavelengths": 1.78, "electronic_permittivity": 3.16, "refractive_index_at_589_nm": 1.81, "refractive_index_at_589_nm_by_polarisation": {"across c": 1.83, "along c": 1.77}, "birefringence_at_long_wavelengths": 0.054, "birefringence_at_589_nm": 0.058, "abbe_number": 35, "onset_of_direct_absorption_at_1_per_μm_eV": 4.71, "onset_above_band_gap_eV": 1.31, "onset_of_direct_absorption_at_10_per_μm_eV": 5.71, "direct_absorption_at_589_nm_per_μm": 0, "efficiency_of_an_ideal_solar_cell_0.5_μm_thick_by_direct_absorption_percent": 0.2}, "ground_state": {"method": "r²SCAN+rVV10", "program": "dft", "energy_above_hull_meV_per_atom": 78, "magnetic_order": "ferromagnetic", "kind_of_order_is_decided_in_this_method": false}, "notes_on_the_results": {"notes": ["Every transition is moved up by 2.09 eV, which makes the least direct gap 3.40 eV, as in HSE06. That is also its band gap, to within 0.02 eV.", "The transition across r²SCAN+rVV10's least direct gap, at M, is forbidden or nearly so: its Kane energy 2|p|²/m is under 0.01 eV. No transition at that point up to 3.0 eV higher has a mean Kane energy of 1 eV.", "Direct absorption that is under 1 per μm, but can still matter in a thick piece, begins at the least direct gap of 3.40 eV.", "The polarisations' onsets lie close together: their spread, from where one reaches 1 per μm to where all do, is 0.03 eV.", "Up to 10 eV, the mean ε₂, smoothed by 0.1 eV, has peaks of 0.26 at 4.9 eV, 0.49 at 5.7 eV, 5.0 at 7.3 eV and 6.3 at 8.8 eV.", "The shift exceeds the gap that it corrects, so the strength of the absorption near the edge is uncertain. Where that absorption is strong, the index is uncertain too, even at long wavelengths. In a magnet one shift for all transitions is crude, and those within an ion's own shell, which colour many such crystals, are missing. With Tl and Pa, spin–orbit coupling could lower the edge by anything from almost nothing to about 1.2 eV, and no value from this spectrum is corrected for that. If p, d or f levels of Tl and Pa form a band edge, spin–orbit coupling mixes them, which can brighten a weak or forbidden transition, though not one that parity forbids. r²SCAN+rVV10 misplaces the f levels of Pa, so the transitions from or to them are unreliable.", "The remaining notes are on the crystal's structure and ground state.", "The ground state's moments on protactinium are the spins alone, without the orbital moments that spin–orbit coupling brings. The real moments on protactinium, and their order, may be quite different, or they may vanish.", "The magnetic order is undecided, since the lowest states are too close to rank with confidence. The spins lie 7.5 Å or more apart and hardly couple, so they would be paramagnetic at all but the lowest temperatures."]}, "run_times": {"this_property": ["HSE06 single point with band energies (18 atoms, 18 k-points, bands at 2 k-points, spin-polarised): 5.2 min on 16 vCPUs (Intel Xeon).", "HSE06 single point with band energies (18 atoms, 18 k-points, bands at 2 k-points, spin-polarised): 3.6 min on 32 vCPUs (Intel Xeon).", "PBEsol+U single point, 2 runs (18 atoms, 2×2×2 k-mesh, spin-polarised): 25 s each on 4 vCPUs (Intel Xeon).", "PBEsol+U search for the lowest filling of the orbitals (18 atoms, 2×2×2 k-mesh, spin-polarised, light settings): 19 s on 4 vCPUs (Intel Xeon).", "r²SCAN+rVV10 single point with independent-particle optics, 2 runs (18 atoms, 75 k-points, spin-polarised): 49 s (1 k-point for the optics, 54 empty bands) and 9.3 min (126 empty bands, k·p interpolation between the k-points) on 16 vCPUs (Intel Xeon).", "Together these used 6.1 vCPU-hours."]}}